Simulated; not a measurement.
{"formula": "Tl2InVBr6", "space_group": "P-1", "property": "effective masses", "method": {"name": "r²SCAN+U+rVV10 without spin–orbit coupling or phonons, as the bare bands' conductivity masses, averaged over each edge's carriers at 300 K", "program": "The DFT code and BoltzTraP2 26.3.1"}, "notes": ["A carrier's mass is the harmonic mean over directions.", "The distance to the next band is the least at one k-point, among the states within 0.1 eV of the edge.", "Spin–orbit coupling on its heavy atoms can change the masses markedly.", "The moments are held in their order, which a real crystal may have lost at 300 K. Another order, even of nearly the same energy, can halve or double a heavy mass.", "Values are capped at 50 mₑ. A heavier mass is only rough, and the interpolation's noise can make it far too light.", "These masses can depend strongly on the U, and with the same U two codes differed by a quarter in one of our tests. Real carriers in such a crystal may hop as small polarons, which are left out.", "The remaining notes are on the crystal's structure and ground state.", "In our tests on five chlorides and bromides, the gap in r²SCAN with a U was up to 1.5 eV too narrow.", "r²SCAN+U+rVV10 can choose the wrong magnetic order, or give one to a crystal that really has none.", "With a U, an order of the d orbitals can distort a crystal far more than it really does."], "caution": "Some of these results are doubtful; see the notes after them.", "values": {"electron_mass_mₑ": 3.6, "electron_masses_by_direction_mₑ": {"at 4° from a": 1.5, "at 17° from the normal to the ac plane": 5.6, "normal to the ab plane": "over 50"}, "electron_density_of_states_mass_mₑ": 3.5, "effective_density_of_conduction_states_at_300_K_per_cm3": 1.7e+20, "distance_to_the_next_conduction_band_of_its_spin_eV": 1.21, "hole_mass_mₑ": 1.3, "hole_masses_by_direction_mₑ": {"at 13° from [11−1]": 1.0, "at 14° from [1−10]": 1.3, "at 10° from c": 2.1}, "hole_density_of_states_mass_mₑ": 1.9, "effective_density_of_valence_states_at_300_K_per_cm3": 6.6e+19, "distance_to_the_next_valence_band_of_its_spin_eV": 0.0}, "structure": {"cell": {"a": 7.239, "b": 7.323, "c": 7.355, "alpha": 67.32, "beta": 67.41, "gamma": 67.77}, "sites": [["Tl", "2i", 0.2501, 0.257, 0.2525], ["In", "1a", 0, 0, 0], ["V", "1h", 0.5, 0.5, 0.5], ["Br", "2i", 0.1821, 0.6871, 0.3636], ["Br", "2i", 0.3041, 0.6332, 0.8174], ["Br", "2i", 0.3696, 0.18, 0.6877]], "relaxed_in": "r²SCAN+U+rVV10 (U = 1 eV on V)", "starting_structure": "a calculated one from the Alexandria database"}, "ground_state": {"method": "r²SCAN+U+rVV10", "program": "dft", "energy_above_hull_meV_per_atom": 117, "magnetic_order": "antiferromagnetic"}, "notes_on_the_results": {"notes": ["Electrons: 1.52 mₑ at 4° from a, 5.64 at 17° from the normal to the ac plane and 130 normal to the ab plane, with a harmonic mean of 3.55. Their density-of-states mass, with all bands and valleys, is 3.52 mₑ. At the edge's own wavevector, the next band of its spin lies 1.31 eV higher. Among the states within 0.1 eV of the edge, that vertical distance falls to about 1.21 eV.", "The gap of these bands, 0.66 eV, is well under HSE06's, 1.51, but HSE06 can overstate the gaps of such compounds, so either may be the nearer.", "The magnetic cell is twice as large as the crystal's primitive cell. That folds the bands, so the next band can be the same one, brought from another wavevector.", "The remaining notes are on the crystal's structure and ground state.", "The crystal's relaxation began in space group R3 with 10 atoms in the primitive cell, and didn't keep that symmetry.", "The spins lie 7.2 Å or more apart and hardly couple, so they would be paramagnetic at all but the lowest temperatures."], "on_the_method": {"known_error": "We have no test on magnets or on bands as narrow as its electrons', whose masses depend strongly on the functional and the U, and whose real carriers often hop as small polarons."}}, "run_times": {"this_property": ["r²SCAN+U+rVV10 single point with band energies, 5 runs (20 atoms, 72 k-points, spin-polarised): from 91 s (bands at 51 k-points) to 8.2 min (bands at 320 k-points) on 16 vCPUs (Intel Xeon), summing to 23 min.", "BoltzTraP2, band interpolation and Boltzmann transport (20 atoms, 6 bands, 578 irreducible k-points): 5 s on 4 vCPUs (Intel Xeon).", "Together these used 6.2 vCPU-hours."]}}